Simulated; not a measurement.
{"series": "A molecule breaks one of a surface atom's bonds (the etchant: H₂O; the proton's relay: none; the surface: amorphous SiO₂ with 4.1 OH per nm²; the site: 1; the atom's end groups at first: (OH); the kind of bond: one to the solid; the earlier steps' gas: H₂O)", "what_changes": "the number of earlier steps on that atom", "about": "These values are gathered from the members' own records, and the series may have further members that aren't given here. A pair of members is compared in the methods that have both. The methods disagree on it if two put it in opposite orders, each by more than any stated margin, and it's otherwise too close to tell if one is within that margin. Signs are counted likewise. A percentage is null where the mean size is within the margin. Agreement between methods doesn't show that they're right.", "quantities": [{"quantity": "the barrier from the lowest earlier minimum on the surface to the saddle, in eV", "methods_and_checks": ["Plane-wave PAW DFT on slabs in VASP 6.6.1, with no zero-point terms. A learned potential proposed the structures, r²SCAN+rVV10 converged them, and any other method is a single point on those. Where 17 saddles from the same search were set against experiments, mostly for small molecules on silicon and metals, r²SCAN+rVV10's energy from the gas was off by 0.38 eV on average (70% of their mean size), and too low in 16. Against seven measured activation energies of eliminations from silanes, halodisilanes and germanes in the gas, r²SCAN+rVV10 with zero-point terms was off by 0.18 eV on average (8%), and missed our mark on the changes between like reactions (0.28 eV off, or about 100% of their mean size). On those molecules ωB97M-V (7%) and CCSD(T) (5%) met our marks. The highest step of one atom's removal didn't predict the measured activation energies of eight whole etches of Si and SiO₂, and missed our mark. Three of those, all by halogens or their atoms, had a stage for which no path to a stable product was found, and the other five were off by 0.8 eV on average (about 80%). These checks, and any counts of repeated searches, are from calculations in our DFT code, another code. The quickest 26 of 28 steps that were searched afresh in both codes had the same sort of outcome, though in one a search found only a part of the path. Their r²SCAN+rVV10 barriers and other energies differed by a mean 0.018 eV (under 2%), and by at most 0.05 eV but for two reaction energies (0.13 and 0.28 eV), whose searches probably found different products. The other 2 weren't compared. RPBE has no dispersion term, so can put a state that dispersion binds, as it does a large adsorbed molecule, far too high. The methods' agreement is therefore also counted without it. A value “on a cluster” is a hybrid's on the slab, corrected to the named method on a cluster that is cut from it, and so isn't independent of that hybrid's."], "members": [{"member": "1, (*O)₂Si(OH)₂, bond to *O (a back bond)", "note": "Its own record lists a doubt.", "r²SCAN+rVV10": 1.61, "CCSD(T) on a cluster": 1.82, "HSE06-D3(BJ)": 1.71, "rev-vdW-DF2": 1.56, "RPBE": 1.86, "ωB97M-V on a cluster": 1.73}, {"member": "2, (*O)Si(OH)₃, bond to *O (a back bond)", "note": "Its own record lists a doubt. It counts from a form of the surface 0.12 eV below the prepared one.", "r²SCAN+rVV10": 1.64, "CCSD(T) on a cluster": 1.81, "HSE06-D3(BJ)": 1.68, "rev-vdW-DF2": 1.55, "RPBE": 1.65, "ωB97M-V on a cluster": 1.72}], "agreement": {"margin": 0.03, "all methods but CCSD(T) on a cluster and RPBE and ωB97M-V on a cluster": {"on_each_member's_sign": {"agree": 2, "disagree": 0}, "on_each_pair's_order": {"agree": 0, "disagree": 0, "too_close_to_tell": 1}}, "all methods": {"on_each_member's_sign": {"agree": 2, "disagree": 0}, "on_each_pair's_order": {"agree": 0, "disagree": 0, "too_close_to_tell": 1}}, "HSE06-D3(BJ) against r²SCAN+rVV10": {"on_each_member's_sign": {"agree": 2, "disagree": 0}, "on_each_pair's_order": {"agree": 0, "disagree": 0, "too_close_to_tell": 1}, "mean_difference": 0.07, "mean_absolute_difference_as_percent_of_the_mean_size": 4.3, "mean_absolute_difference_in_changes_between_members_as_percent_of_their_mean_size": null}, "rev-vdW-DF2 against r²SCAN+rVV10": {"on_each_member's_sign": {"agree": 2, "disagree": 0}, "on_each_pair's_order": {"agree": 0, "disagree": 0, "too_close_to_tell": 1}, "mean_difference": -0.07, "mean_absolute_difference_as_percent_of_the_mean_size": 4.3, "mean_absolute_difference_in_changes_between_members_as_percent_of_their_mean_size": null}, "CCSD(T) on a cluster against r²SCAN+rVV10": {"on_each_member's_sign": {"agree": 2, "disagree": 0}, "on_each_pair's_order": {"agree": 0, "disagree": 0, "too_close_to_tell": 1}, "mean_difference": 0.19, "mean_absolute_difference_as_percent_of_the_mean_size": 11.7, "mean_absolute_difference_in_changes_between_members_as_percent_of_their_mean_size": null}, "RPBE against r²SCAN+rVV10": {"on_each_member's_sign": {"agree": 2, "disagree": 0}, "on_each_pair's_order": {"agree": 0, "disagree": 0, "too_close_to_tell": 1}, "mean_difference": 0.13, "mean_absolute_difference_as_percent_of_the_mean_size": 8.0, "mean_absolute_difference_in_changes_between_members_as_percent_of_their_mean_size": null}, "ωB97M-V on a cluster against r²SCAN+rVV10": {"on_each_member's_sign": {"agree": 2, "disagree": 0}, "on_each_pair's_order": {"agree": 0, "disagree": 0, "too_close_to_tell": 1}, "mean_difference": 0.1, "mean_absolute_difference_as_percent_of_the_mean_size": 6.2, "mean_absolute_difference_in_changes_between_members_as_percent_of_their_mean_size": null}}}, {"quantity": "the largest rise on the whole way from the reactants to the products, any desorption included, in eV", "methods_and_checks": ["Plane-wave PAW DFT on slabs in VASP 6.6.1, with no zero-point terms. A learned potential proposed the structures, r²SCAN+rVV10 converged them, and any other method is a single point on those. Where 17 saddles from the same search were set against experiments, mostly for small molecules on silicon and metals, r²SCAN+rVV10's energy from the gas was off by 0.38 eV on average (70% of their mean size), and too low in 16. Against seven measured activation energies of eliminations from silanes, halodisilanes and germanes in the gas, r²SCAN+rVV10 with zero-point terms was off by 0.18 eV on average (8%), and missed our mark on the changes between like reactions (0.28 eV off, or about 100% of their mean size). On those molecules ωB97M-V (7%) and CCSD(T) (5%) met our marks. The highest step of one atom's removal didn't predict the measured activation energies of eight whole etches of Si and SiO₂, and missed our mark. Three of those, all by halogens or their atoms, had a stage for which no path to a stable product was found, and the other five were off by 0.8 eV on average (about 80%). These checks, and any counts of repeated searches, are from calculations in our DFT code, another code. The quickest 26 of 28 steps that were searched afresh in both codes had the same sort of outcome, though in one a search found only a part of the path. Their r²SCAN+rVV10 barriers and other energies differed by a mean 0.018 eV (under 2%), and by at most 0.05 eV but for two reaction energies (0.13 and 0.28 eV), whose searches probably found different products. The other 2 weren't compared. RPBE has no dispersion term, so can put a state that dispersion binds, as it does a large adsorbed molecule, far too high. The methods' agreement is therefore also counted without it. A value “on a cluster” is a hybrid's on the slab, corrected to the named method on a cluster that is cut from it, and so isn't independent of that hybrid's."], "members": [{"member": "1, (*O)₂Si(OH)₂, bond to *O (a back bond)", "note": "Its own record lists a doubt.", "r²SCAN+rVV10": 1.61, "CCSD(T) on a cluster": 1.82, "HSE06-D3(BJ)": 1.71, "rev-vdW-DF2": 1.56, "RPBE": 1.86, "ωB97M-V on a cluster": 1.73}, {"member": "2, (*O)Si(OH)₃, bond to *O (a back bond)", "note": "Its own record lists a doubt. It counts from a form of the surface 0.12 eV below the prepared one. In r²SCAN+rVV10 its surface after the step lies 0.23 eV above the lowest product found, so a better way to the gas may need up to that much less.", "r²SCAN+rVV10": 1.72, "CCSD(T) on a cluster": 1.81, "HSE06-D3(BJ)": 1.68, "rev-vdW-DF2": 1.56, "RPBE": 1.65, "ωB97M-V on a cluster": 1.72}], "agreement": {"margin": 0.03, "all methods but CCSD(T) on a cluster and RPBE and ωB97M-V on a cluster": {"on_each_member's_sign": {"agree": 2, "disagree": 0}, "on_each_pair's_order": {"agree": 0, "disagree": 0, "too_close_to_tell": 1}}, "all methods": {"on_each_member's_sign": {"agree": 2, "disagree": 0}, "on_each_pair's_order": {"agree": 0, "disagree": 1}}, "HSE06-D3(BJ) against r²SCAN+rVV10": {"on_each_member's_sign": {"agree": 2, "disagree": 0}, "on_each_pair's_order": {"agree": 0, "disagree": 0, "too_close_to_tell": 1}, "mean_difference": 0.03, "mean_absolute_difference_as_percent_of_the_mean_size": 4.2, "mean_absolute_difference_in_changes_between_members_as_percent_of_their_mean_size": 127.3}, "rev-vdW-DF2 against r²SCAN+rVV10": {"on_each_member's_sign": {"agree": 2, "disagree": 0}, "on_each_pair's_order": {"agree": 0, "disagree": 0, "too_close_to_tell": 1}, "mean_difference": -0.105, "mean_absolute_difference_as_percent_of_the_mean_size": 6.3, "mean_absolute_difference_in_changes_between_members_as_percent_of_their_mean_size": 100.0}, "CCSD(T) on a cluster against r²SCAN+rVV10": {"on_each_member's_sign": {"agree": 2, "disagree": 0}, "on_each_pair's_order": {"agree": 0, "disagree": 0, "too_close_to_tell": 1}, "mean_difference": 0.15, "mean_absolute_difference_as_percent_of_the_mean_size": 9.0, "mean_absolute_difference_in_changes_between_members_as_percent_of_their_mean_size": 109.1}, "RPBE against r²SCAN+rVV10": {"on_each_member's_sign": {"agree": 2, "disagree": 0}, "on_each_pair's_order": {"agree": 0, "disagree": 1}, "mean_difference": 0.09, "mean_absolute_difference_as_percent_of_the_mean_size": 9.6, "mean_absolute_difference_in_changes_between_members_as_percent_of_their_mean_size": 290.9}, "ωB97M-V on a cluster against r²SCAN+rVV10": {"on_each_member's_sign": {"agree": 2, "disagree": 0}, "on_each_pair's_order": {"agree": 0, "disagree": 0, "too_close_to_tell": 1}, "mean_difference": 0.06, "mean_absolute_difference_as_percent_of_the_mean_size": 3.6, "mean_absolute_difference_in_changes_between_members_as_percent_of_their_mean_size": 109.1}}}, {"quantity": "the saddle's energy from the gas, in eV", "methods_and_checks": ["Plane-wave PAW DFT on slabs in VASP 6.6.1, with no zero-point terms. A learned potential proposed the structures, r²SCAN+rVV10 converged them, and any other method is a single point on those. Where 17 saddles from the same search were set against experiments, mostly for small molecules on silicon and metals, r²SCAN+rVV10's energy from the gas was off by 0.38 eV on average (70% of their mean size), and too low in 16. Against seven measured activation energies of eliminations from silanes, halodisilanes and germanes in the gas, r²SCAN+rVV10 with zero-point terms was off by 0.18 eV on average (8%), and missed our mark on the changes between like reactions (0.28 eV off, or about 100% of their mean size). On those molecules ωB97M-V (7%) and CCSD(T) (5%) met our marks. The highest step of one atom's removal didn't predict the measured activation energies of eight whole etches of Si and SiO₂, and missed our mark. Three of those, all by halogens or their atoms, had a stage for which no path to a stable product was found, and the other five were off by 0.8 eV on average (about 80%). These checks, and any counts of repeated searches, are from calculations in our DFT code, another code. The quickest 26 of 28 steps that were searched afresh in both codes had the same sort of outcome, though in one a search found only a part of the path. Their r²SCAN+rVV10 barriers and other energies differed by a mean 0.018 eV (under 2%), and by at most 0.05 eV but for two reaction energies (0.13 and 0.28 eV), whose searches probably found different products. The other 2 weren't compared. RPBE has no dispersion term, so can put a state that dispersion binds, as it does a large adsorbed molecule, far too high. The methods' agreement is therefore also counted without it. A value “on a cluster” is a hybrid's on the slab, corrected to the named method on a cluster that is cut from it, and so isn't independent of that hybrid's."], "members": [{"member": "1, (*O)₂Si(OH)₂, bond to *O (a back bond)", "note": "Its own record lists a doubt.", "r²SCAN+rVV10": 0.85, "CCSD(T) on a cluster": 1.11, "HSE06-D3(BJ)": 0.99, "rev-vdW-DF2": 0.83, "RPBE": 1.5, "ωB97M-V on a cluster": 1.01}, {"member": "2, (*O)Si(OH)₃, bond to *O (a back bond)", "note": "Its own record lists a doubt. It counts from a form of the surface 0.12 eV below the prepared one.", "r²SCAN+rVV10": 0.94, "CCSD(T) on a cluster": 1.21, "HSE06-D3(BJ)": 1.07, "rev-vdW-DF2": 0.91, "RPBE": 1.44, "ωB97M-V on a cluster": 1.1}], "agreement": {"margin": 0.03, "all methods but CCSD(T) on a cluster and RPBE and ωB97M-V on a cluster": {"on_each_member's_sign": {"agree": 2, "disagree": 0}, "on_each_pair's_order": {"agree": 1, "disagree": 0}}, "all methods": {"on_each_member's_sign": {"agree": 2, "disagree": 0}, "on_each_pair's_order": {"agree": 0, "disagree": 1}}, "HSE06-D3(BJ) against r²SCAN+rVV10": {"on_each_member's_sign": {"agree": 2, "disagree": 0}, "on_each_pair's_order": {"agree": 1, "disagree": 0}, "mean_difference": 0.135, "mean_absolute_difference_as_percent_of_the_mean_size": 15.1, "mean_absolute_difference_in_changes_between_members_as_percent_of_their_mean_size": 11.1}, "rev-vdW-DF2 against r²SCAN+rVV10": {"on_each_member's_sign": {"agree": 2, "disagree": 0}, "on_each_pair's_order": {"agree": 1, "disagree": 0}, "mean_difference": -0.025, "mean_absolute_difference_as_percent_of_the_mean_size": 2.8, "mean_absolute_difference_in_changes_between_members_as_percent_of_their_mean_size": 11.1}, "CCSD(T) on a cluster against r²SCAN+rVV10": {"on_each_member's_sign": {"agree": 2, "disagree": 0}, "on_each_pair's_order": {"agree": 1, "disagree": 0}, "mean_difference": 0.265, "mean_absolute_difference_as_percent_of_the_mean_size": 29.6, "mean_absolute_difference_in_changes_between_members_as_percent_of_their_mean_size": 11.1}, "RPBE against r²SCAN+rVV10": {"on_each_member's_sign": {"agree": 2, "disagree": 0}, "on_each_pair's_order": {"agree": 0, "disagree": 1}, "mean_difference": 0.575, "mean_absolute_difference_as_percent_of_the_mean_size": 64.2, "mean_absolute_difference_in_changes_between_members_as_percent_of_their_mean_size": 166.7}, "ωB97M-V on a cluster against r²SCAN+rVV10": {"on_each_member's_sign": {"agree": 2, "disagree": 0}, "on_each_pair's_order": {"agree": 1, "disagree": 0}, "mean_difference": 0.16, "mean_absolute_difference_as_percent_of_the_mean_size": 17.9, "mean_absolute_difference_in_changes_between_members_as_percent_of_their_mean_size": 0.0}}}, {"quantity": "the adsorption energy, in eV", "methods_and_checks": ["Plane-wave PAW DFT on slabs in VASP 6.6.1, with no zero-point terms. A learned potential proposed the structures, r²SCAN+rVV10 converged them, and any other method is a single point on those. Where 17 saddles from the same search were set against experiments, mostly for small molecules on silicon and metals, r²SCAN+rVV10's energy from the gas was off by 0.38 eV on average (70% of their mean size), and too low in 16. Against seven measured activation energies of eliminations from silanes, halodisilanes and germanes in the gas, r²SCAN+rVV10 with zero-point terms was off by 0.18 eV on average (8%), and missed our mark on the changes between like reactions (0.28 eV off, or about 100% of their mean size). On those molecules ωB97M-V (7%) and CCSD(T) (5%) met our marks. The highest step of one atom's removal didn't predict the measured activation energies of eight whole etches of Si and SiO₂, and missed our mark. Three of those, all by halogens or their atoms, had a stage for which no path to a stable product was found, and the other five were off by 0.8 eV on average (about 80%). These checks, and any counts of repeated searches, are from calculations in our DFT code, another code. The quickest 26 of 28 steps that were searched afresh in both codes had the same sort of outcome, though in one a search found only a part of the path. Their r²SCAN+rVV10 barriers and other energies differed by a mean 0.018 eV (under 2%), and by at most 0.05 eV but for two reaction energies (0.13 and 0.28 eV), whose searches probably found different products. The other 2 weren't compared. RPBE has no dispersion term, so can put a state that dispersion binds, as it does a large adsorbed molecule, far too high. The methods' agreement is therefore also counted without it. A value “on a cluster” is a hybrid's on the slab, corrected to the named method on a cluster that is cut from it, and so isn't independent of that hybrid's."], "members": [{"member": "1, (*O)₂Si(OH)₂, bond to *O (a back bond)", "note": "Its own record lists a doubt.", "r²SCAN+rVV10": -0.76, "CCSD(T) on a cluster": -0.71, "HSE06-D3(BJ)": -0.72, "rev-vdW-DF2": -0.73, "RPBE": -0.36, "ωB97M-V on a cluster": -0.72}, {"member": "2, (*O)Si(OH)₃, bond to *O (a back bond)", "note": "Its own record lists a doubt. It counts from a form of the surface 0.12 eV below the prepared one.", "r²SCAN+rVV10": -0.7, "CCSD(T) on a cluster": -0.6, "HSE06-D3(BJ)": -0.61, "rev-vdW-DF2": -0.64, "RPBE": -0.21, "ωB97M-V on a cluster": -0.62}], "agreement": {"margin": 0.03, "all methods but CCSD(T) on a cluster and RPBE and ωB97M-V on a cluster": {"on_each_member's_sign": {"agree": 2, "disagree": 0}, "on_each_pair's_order": {"agree": 1, "disagree": 0}}, "all methods": {"on_each_member's_sign": {"agree": 2, "disagree": 0}, "on_each_pair's_order": {"agree": 1, "disagree": 0}}, "HSE06-D3(BJ) against r²SCAN+rVV10": {"on_each_member's_sign": {"agree": 2, "disagree": 0}, "on_each_pair's_order": {"agree": 1, "disagree": 0}, "mean_difference": 0.065, "mean_absolute_difference_as_percent_of_the_mean_size": 8.9, "mean_absolute_difference_in_changes_between_members_as_percent_of_their_mean_size": 83.3}, "rev-vdW-DF2 against r²SCAN+rVV10": {"on_each_member's_sign": {"agree": 2, "disagree": 0}, "on_each_pair's_order": {"agree": 1, "disagree": 0}, "mean_difference": 0.045, "mean_absolute_difference_as_percent_of_the_mean_size": 6.2, "mean_absolute_difference_in_changes_between_members_as_percent_of_their_mean_size": 50.0}, "CCSD(T) on a cluster against r²SCAN+rVV10": {"on_each_member's_sign": {"agree": 2, "disagree": 0}, "on_each_pair's_order": {"agree": 1, "disagree": 0}, "mean_difference": 0.075, "mean_absolute_difference_as_percent_of_the_mean_size": 10.3, "mean_absolute_difference_in_changes_between_members_as_percent_of_their_mean_size": 83.3}, "RPBE against r²SCAN+rVV10": {"on_each_member's_sign": {"agree": 2, "disagree": 0}, "on_each_pair's_order": {"agree": 1, "disagree": 0}, "mean_difference": 0.445, "mean_absolute_difference_as_percent_of_the_mean_size": 61.0, "mean_absolute_difference_in_changes_between_members_as_percent_of_their_mean_size": 150.0}, "ωB97M-V on a cluster against r²SCAN+rVV10": {"on_each_member's_sign": {"agree": 2, "disagree": 0}, "on_each_pair's_order": {"agree": 1, "disagree": 0}, "mean_difference": 0.06, "mean_absolute_difference_as_percent_of_the_mean_size": 8.2, "mean_absolute_difference_in_changes_between_members_as_percent_of_their_mean_size": 66.7}}}, {"quantity": "the reaction energy, in eV", "methods_and_checks": ["Plane-wave PAW DFT on slabs in VASP 6.6.1, with no zero-point terms. A learned potential proposed the structures, r²SCAN+rVV10 converged them, and any other method is a single point on those. Where 17 saddles from the same search were set against experiments, mostly for small molecules on silicon and metals, r²SCAN+rVV10's energy from the gas was off by 0.38 eV on average (70% of their mean size), and too low in 16. Against seven measured activation energies of eliminations from silanes, halodisilanes and germanes in the gas, r²SCAN+rVV10 with zero-point terms was off by 0.18 eV on average (8%), and missed our mark on the changes between like reactions (0.28 eV off, or about 100% of their mean size). On those molecules ωB97M-V (7%) and CCSD(T) (5%) met our marks. The highest step of one atom's removal didn't predict the measured activation energies of eight whole etches of Si and SiO₂, and missed our mark. Three of those, all by halogens or their atoms, had a stage for which no path to a stable product was found, and the other five were off by 0.8 eV on average (about 80%). These checks, and any counts of repeated searches, are from calculations in our DFT code, another code. The quickest 26 of 28 steps that were searched afresh in both codes had the same sort of outcome, though in one a search found only a part of the path. Their r²SCAN+rVV10 barriers and other energies differed by a mean 0.018 eV (under 2%), and by at most 0.05 eV but for two reaction energies (0.13 and 0.28 eV), whose searches probably found different products. The other 2 weren't compared. RPBE has no dispersion term, so can put a state that dispersion binds, as it does a large adsorbed molecule, far too high. The methods' agreement is therefore also counted without it. A value “on a cluster” is a hybrid's on the slab, corrected to the named method on a cluster that is cut from it, and so isn't independent of that hybrid's."], "members": [{"member": "1, (*O)₂Si(OH)₂, bond to *O (a back bond)", "note": "Its own record lists a doubt. It's to the lowest product found, which is at another bond or site than the path. The path's own is -0.26 eV in r²SCAN+rVV10. r²SCAN+rVV10 chose that product, and in RPBE the record's other one is lower. ", "r²SCAN+rVV10": -0.51, "HSE06-D3(BJ)": -0.42, "rev-vdW-DF2": -0.42}, {"member": "2, (*O)Si(OH)₃, bond to *O (a back bond)", "note": "Its own record lists a doubt. It counts from a form of the surface 0.12 eV below the prepared one. It's to the lowest product found. The path's own is +1.03 eV in r²SCAN+rVV10.", "r²SCAN+rVV10": 0.8, "HSE06-D3(BJ)": 0.83, "rev-vdW-DF2": 0.68, "RPBE": -0.28}]}]}